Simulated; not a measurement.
{"formula": "ZrSnO4", "space_group": "C2/c", "property": "band gap under pressure", "method": {"name": "r²SCAN, from cells of slightly less and more volume with the shape and atoms relaxed, at 0 K", "program": "dft", "known_error": "In our tests of r²SCAN on nine mostly stiff crystals without moments, the gap's dE/d ln V was on average 1.0 eV from the measured one and its dE/dP 7 meV per GPa, though a soft crystal's error per GPa can be many times that."}, "notes": ["The slopes leave out spin–orbit coupling, which can change them.", "The remaining notes are on the crystal's structure and ground state.", "The gap in r²SCAN is typically 20 to 30% too narrow, by our tests."], "caution": "Some of these results are doubtful; see the notes after them.", "structure": {"cell": {"a": 6.844, "b": 10.61, "c": 5.061, "beta": 131.5}, "sites": [["Zr", "4e", 0, 0.1366, 0.25], ["Sn", "4e", 0, 0.5978, 0.25], ["O", "8f", 0.1783, 0.2851, 0.6601], ["O", "8f", 0.2432, 0.031, 0.7441]], "relaxed_in": "r²SCAN", "starting_structure": "a calculated one from the Alexandria database"}, "values": {"gap_slope_with_pressure_meV_per_GPa": 29.3, "gap_slope_with_log_volume_eV": -5.85, "least_direct_gap_slope_with_log_volume_eV": null, "hydrostatic_bulk_modulus_GPa": 199}, "ground_state": {"method": "r²SCAN", "program": "dft", "energy_above_hull_meV_per_atom": 67, "band_gap_eV": 4.04, "band_gap_with_spin_orbit_eV": 4.04, "magnetic_order": "none"}, "notes_on_the_results": {"notes": ["With 2% less and more volume (steps of 0.02 in ln V), and the shape and atoms relaxed, the pressure changes by +4.19 and −3.79 GPa, which is a bulk modulus of 199 GPa. Each 1% of volume changes a by 0.25%, b by 0.47% and c by 0.26%, and the angles too.", "The r²SCAN gap changes by +117 meV when squeezed and by −117 meV when stretched, so dE/d ln V is −5.85 eV and dE/dP is 29.3 meV per GPa.", "The least direct gap changes by +33 meV when squeezed and by −121 meV when stretched. Those make no single slope. The squeezed side alone gives a dE/d ln V of −1.63 eV and the stretched side −6.04, and neither counts as a result.", "The remaining notes are on the crystal's structure and ground state.", "Another structure of this formula, one from Alexandria in space group Cmmm, lies 26 meV per atom below the crystal."]}, "run_times": {"this_property": ["r²SCAN relaxation in a fixed cell, 9 runs (12 atoms, 288 k-points): from 9 s (4 steps) to 17 s (5 steps) on 16 vCPUs (AMD EPYC), summing to 1.9 min.", "r²SCAN single point with band energies, 3 runs (12 atoms, 75 k-points): from 11 s to 12 s (both of those: bands at 67 k-points) on 4 vCPUs (AMD EPYC), summing to 35 s.", "Together these used 33 vCPU-minutes."]}}